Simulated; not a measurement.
{"formula": "WB2", "space_group": "P6_3/mmc", "property": "the elastic constants, and the bulk, shear and Young's moduli", "method": {"name": "small strains, starting from the crystal as relaxed in r²SCAN+D3", "program": "our DFT code", "run_in": "r²SCAN+D3", "as_run": ["Our DFT code strained the relaxed crystal, in r²SCAN+D3."], "in_general": "The cell is strained slightly along each independent direction, its atoms are relaxed, and the elastic constants are read from the stresses, in the ground state's own method and magnetic order. The moduli are Hill's means for a dense polycrystal at 0 K. They say how a perfect crystal gives at first, and nothing of when it yields or breaks. Our DFT code, VASP or ABINIT gives the forces and stresses, and our own scripts fit the constants to them. Outside our DFT code they also relax the atoms, and they correct VASP's stress for its cutoff.", "caveats": ["This compound was long called W₂B₅, but is now known to be W₂B₄."]}, "notes": ["Our DFT code strained the relaxed crystal, in r²SCAN+D3."], "values": {"bulk_modulus_in_GPa": 344, "shear_modulus_in_GPa": 245, "Young's_modulus_in_GPa": 594}, "structure": {"cell": {"a": 2.998, "c": 13.932}, "sites": [["W", "4f", "1/3", "2/3", 0.6354], ["B", "2b", 0, 0, 0.25], ["B", "2c", "1/3", "2/3", 0.25], ["B", "4f", "1/3", "2/3", 0.0232]], "relaxed_in": "r²SCAN+D3", "starting_structure": "a calculated one from the Materials Project"}, "notes_on_the_results": {"notes": ["Elastic constants in GPa (atoms relaxed under strains of about 2%, x along a and y in the plane of a and b): C₁₁ = 637, C₁₂ = 150, C₁₃ = 201, C₃₃ = 731, C₄₄ = 250.", "A polycrystal, by Hill's mean: bulk modulus 344 GPa, shear modulus 245 GPa, Young's modulus 594 GPa, Poisson's ratio 0.21."]}, "run_times": {"this_calculation": ["Our DFT code, r²SCAN+D3 relaxation in a fixed cell for the elastic constants, 4 runs (12 atoms, 2,645 k-points): from 15 s (5 steps) to 51 s (4 steps) on 16 vCPUs, summing to 2.3 min."]}}